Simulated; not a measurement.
{"formula": "ZnZrN2", "space_group": "P3m1", "property": "band gap", "method": {"name": "HSE06, without phonons or spin–orbit coupling, but for the values that name the coupling", "program": "dft", "known_error": "In our tests on 150 semiconductors to which it gave 1 to 4 eV, HSE06 missed the measured gap by 0.3 eV on average, and was up to about 1 eV too narrow in ionic ones."}, "notes": ["HSE06's band edges were sought on its k-mesh, at points where the ground state's bands lie at or near their edges, and where its own levels pointed to a narrower gap. So a place that symmetry doesn't fix is usually taken from those bands, and is only rough.", "Coordinates of k are in the reciprocal axes of the conventional cell."], "values": {"band_gap_eV": 3.21, "gap_type": "indirect", "valence_top_at": "Γ", "conduction_bottom_at": "near k = (0.5, 0, 0.2)", "least_direct_gap_eV": 3.94, "least_direct_gap_at": "L", "band_gap_with_spin_orbit_eV": 3.2}, "structure": {"cell": {"a": 3.279, "c": 5.275}, "sites": [["Zn", "1a", 0, 0, 0], ["Zr", "1b", "1/3", "2/3", 0.448], ["N", "1a", 0, 0, 0.6332], ["N", "1c", "2/3", "1/3", 0.1899]], "relaxed_in": "r²SCAN", "starting_structure": "a calculated one from the Materials Project"}, "ground_state": {"method": "r²SCAN", "program": "dft", "energy_above_hull_meV_per_atom": 0, "band_gap_eV": 2.48, "magnetic_order": "none"}, "notes_on_the_results": {"notes": ["The gap with spin–orbit coupling is HSE06's, less the 0.01 eV that the coupling takes from the gap in r²SCAN on this structure."]}, "run_times": {"this_property": ["HSE06 single point with band energies, 2 runs (4 atoms, 240 k-points): 11 s (bands at 1 k-point) and 13 s (bands at 2 k-points) on 16 vCPUs (AMD EPYC).", "r²SCAN+SOC single point with band energies (4 atoms, 240 k-points, with a search for the band edges): 34 s on 4 vCPUs (AMD EPYC).", "Together these used 8.7 vCPU-minutes.", "Of these, the runs added for a study of the band edges with spin–orbit coupling used 2.3 vCPU-minutes."]}}